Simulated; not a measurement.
{"formula": "K4Np3VS8", "space_group": "R-3m", "property": "orbital make-up of the electronic states", "method": {"name": "r²SCAN+rVV10, with Löwdin's projections of the states", "program": "our DFT code", "known_error": "In our tests on 61 crystals, our DFT code and VASP agreed within 0.05 eV on a centre and 1 point on a share nine times in ten, but another choice of orbitals often changes a share by 10 to 60% of itself, and typically moves a centre by 0.1 eV, or by 0.3 for an early metal's d and 0.7 for a metal's p."}, "notes": ["Our DFT code projects the states on free atoms' orbitals, made orthogonal by Löwdin's method, and our own script averages over energy, so counts and shares are approximate.", "A shell's centre is the mean energy of the middle 80% of its filled states, over all its element's atoms, and its marks are the means around their 10% and 90% points. Its count includes its share of the bonds, so a formally empty shell has one too.", "Energies are from the Fermi level, and states are counted down to −12 eV, or −17 for K 3p, Np 6d, V 3d and S 3p. A shell may have gaps between its marks, so its centre is a mean and needn't be a level. Weight in a distant band can pull a mark far out, and the centre too.", "In reality the 5f states of Np are much changed by spin–orbit coupling and by correlation, which are left out, so their figures are only a rough guide.", "Densities of states are of both spins, and are converged to about 5%, except beside narrow peaks and in dips. Those at the Fermi level are averaged over about 0.1 eV, so beside a steep edge they take in its tail.", "The empty d shell of K isn't projected on, though those of Ca, Sr and Ba are. So the other atoms' figures take in part of that weight, and can read up to about a fifth higher than they would beside one of those three.", "The rest of the states lies in shells that aren't named, such as most elements' outer s, or in no orbital, as between the atoms. Most metals' empty p shells aren't projected on, so their neighbours' counts and shares take in part of that weight.", "The d shell of Np is wide enough to take in part of the neighbours' states, so its weight in the filled states and at the Fermi level can be too high.", "The remaining notes are on the crystal's structure and ground state.", "A partly filled 5f shell has several states in r²SCAN, and a calculation can end in one that is up to 0.1 eV per atom above the lowest, with another gap and another ranking of the magnetic orders.", "The ground state's moments on neptunium are the spins alone, without the orbital moments that spin–orbit coupling brings. The real moments on neptunium, and their order, may be quite different, or they may vanish.", "Without a U, r²SCAN+rVV10 can turn an insulating sulfide or selenide with moments into a metal, as r²SCAN did GaV₄S₈ in our tests, though most such metals had no gap in HSE06 either.", "r²SCAN+rVV10 can give a metal moments that are too large, or that the real one lacks, and can choose the wrong order."], "caution": "The crystal's structure or ground state is in some doubt; see the notes after the results.", "structure": {"cell": {"a": 7.998, "c": 21.874}, "sites": [["K", "3a", 0, 0, 0], ["K", "9e", 0.5, 0, 0], ["Np", "9d", 0.5, 0, 0.5], ["V", "3b", 0, 0, 0.5], ["S", "6c", 0, 0, 0.237], ["S", "18h", 0.1606, 0.8394, 0.5669]], "relaxed_in": "r²SCAN+rVV10", "starting_structure": "a calculated one from the Alexandria database"}, "values": {"filled_shells": {"K 3p": {"electrons_per_atom": 6.0, "centre_eV": -14.45, "lower_mark_eV": -14.7, "upper_mark_eV": -14.1}, "Np 6d": {"electrons_per_atom": 2.1, "centre_eV": null, "lower_mark_eV": null, "upper_mark_eV": -2.4}, "Np 5f": {"electrons_per_atom": 4.1, "centre_eV": -0.92, "lower_mark_eV": -2.6, "upper_mark_eV": -0.4}, "V 3d": {"electrons_per_atom": 3.6, "centre_eV": -1.16, "lower_mark_eV": -3.5, "upper_mark_eV": -0.3}, "S 3p": {"electrons_per_atom": 4.8, "centre_eV": -3.18, "lower_mark_eV": -4.3, "upper_mark_eV": -2.3}}, "states_at_the_fermi_level_per_eV_per_atom": 0.2, "mean_states_per_eV_per_atom_in_ranges_from_the_fermi_level": {"−1.5 to 0 eV": 0.58, "−0.3 to 0 eV": 0.27, "0 to 0.3 eV": 0.21, "0 to 1.5 eV": 0.39}, "shares_at_the_fermi_level_percent": {"Np 5f": 70, "S 3p": 15, "Np 6d": 7, "V 3d": 6, "the rest": 3}, "states_at_the_fermi_level_per_eV_per_atom_of_its_element": {"Np 6d": 0.071, "Np 5f": 0.75, "V 3d": 0.2, "S 3p": 0.061}}, "ground_state": {"method": "r²SCAN+rVV10", "program": "our DFT code", "energy_above_hull_meV_per_atom": 20, "magnetic_order": "ferromagnetic", "kind_of_order_is_decided_in_this_method": false}, "notes_on_the_results": {"notes": ["Part of Np 6d lies far down, among the s bands, which pull its lower mark down to −12.9 eV, and can pull its centre too, which comes out at −5.00 eV, so neither is given as a value.", "Within 1.5 eV of the Fermi level the density of states, per eV and atom and averaged over about 0.1 eV, is highest (1.33) at −0.90 eV. It stays above half of that from −1.03 to −0.33 eV. Unaveraged, it is under 0.002, as in a gap or a very light band, from about −1.93 to −1.03 eV.", "The remaining notes are on the crystal's structure and ground state.", "The magnetic order is undecided, since the lowest states are too close to rank with confidence.", "The ground state's Fermi level lies about 0.3 eV below a gap of about 0.7 eV, with 1 hole between them for every 16 atoms. r²SCAN puts the filled 5f levels of neptunium too high and the empty ones too low, which can close a gap, and then makes its magnetic order unreliable."]}, "run_times": {"this_property": ["Our DFT code, r²SCAN+rVV10 single point with density of states (16 atoms, 6×6×6 k-mesh, 10×10×10 k-mesh for the density of states, spin-polarised): 2.8 min on 16 vCPUs (Intel Xeon)."]}}